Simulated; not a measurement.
{"formula": "BaCu3Sb2", "space_group": "C2/m", "property": "Bader charges", "method": {"name": "r²SCAN, with Bader's analysis of the density", "program": "our DFT code", "known_error": "In our tests on over 100 crystals, our DFT code's and VASP's mean charges of an element differed by 0.01 e in the median, and by about 0.3 e at most, in perchlorates, where our DFT code's match a calculation with all the electrons."}, "notes": ["A Bader charge is not an oxidation state: in a salt it's usually smaller, and in an alloy it also counts how the atoms share the space.", "Our own script averages the atoms' charges, and gives any maximum of the density on a bond between two like atoms of a non-metal or metalloid to those atoms.", "Electrons between the atoms, as in an electride, count as an atom's unless the density has a maximum there.", "The values leave out spin–orbit coupling."], "values": {"mean_charges_e": {"Ba": 1.27, "Cu": 0.0, "Sb": -0.63}, "mean_basin_volumes_Å3": {"Ba": 28.2, "Cu": 14.7, "Sb": 31.1}}, "structure": {"cell": {"a": 16.476, "b": 4.359, "c": 8.171, "beta": 113.54}, "sites": [["Ba", "4i", 0.1463, 0, 0.0734], ["Cu", "4i", 0.0316, 0, 0.3897], ["Cu", "4i", 0.3049, 0, 0.5337], ["Cu", "4i", 0.4181, 0, 0.3981], ["Sb", "4i", 0.1866, 0, 0.6694], ["Sb", "4i", 0.4768, 0, 0.7808]], "relaxed_in": "r²SCAN", "starting_structure": "a calculated one from the Alexandria database"}, "ground_state": {"method": "r²SCAN", "program": "our DFT code", "energy_above_hull_meV_per_atom": 44, "magnetic_order": "none"}, "run_times": {"this_property": ["Our DFT code, r²SCAN single point with Bader charges (12 atoms, 384 k-points): 24 s on 16 vCPUs (AMD EPYC)."]}}